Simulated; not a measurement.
{"formula": "Tl2SnSeS", "space_group": "P2_1/m", "property": "orbital make-up of the electronic states", "method": {"name": "r²SCAN+rVV10, with Löwdin's projections of the states", "program": "our DFT code", "known_error": "In our tests on 61 crystals, our DFT code and VASP agreed within 0.05 eV on a centre and 1 point on a share nine times in ten, but another choice of orbitals often changes a share by 10 to 60% of itself, and typically moves a centre by 0.1 eV, or by 0.3 for an early metal's d and 0.7 for a metal's p."}, "notes": ["Our DFT code projects the states on free atoms' orbitals, made orthogonal by Löwdin's method, and our own script averages over energy, so counts and shares are approximate.", "A shell's centre is the mean energy of the middle 80% of its filled states, over all its element's atoms, and its marks are the means around their 10% and 90% points. Its count includes its share of the bonds, so a formally empty shell has one too.", "Energies are from the valence-band top, and states are counted down to −17 eV. A shell may have gaps between its marks, so its centre is a mean and needn't be a level. Weight in a distant band can pull a mark far out, and the centre too.", "The shares of the highest filled and the lowest empty state are means over any states that are degenerate with them. Those within 0.3 eV can differ, since a flatter band nearby can outweigh that state.", "The rest of the states lies in shells that aren't named, such as most elements' outer s, or in no orbital, as between the atoms.", "These states are calculated without spin–orbit coupling, which would split Se 4p, Sn 5p and Tl 6p.", "The remaining notes are on the crystal's structure and ground state.", "Without spin–orbit coupling, a narrow gap in r²SCAN+rVV10 of a compound of Sb, Te, Hg or Tl can be too wide as well as too narrow."], "values": {"filled_shells": {"Tl 6s": {"electrons_per_atom": 1.8, "centre_eV": -5.38, "lower_mark_eV": -7.3, "upper_mark_eV": -1.8}, "Tl 6p": {"electrons_per_atom": 1.1, "centre_eV": null, "lower_mark_eV": null, "upper_mark_eV": -1.6}, "Sn 5s": {"electrons_per_atom": 1.5, "centre_eV": -6.89, "lower_mark_eV": -11.2, "upper_mark_eV": -1.5}, "Sn 5p": {"electrons_per_atom": 2.0, "centre_eV": null, "lower_mark_eV": null, "upper_mark_eV": -1.7}, "Se 4p": {"electrons_per_atom": 4.5, "centre_eV": -2.96, "lower_mark_eV": -6.3, "upper_mark_eV": -1.3}, "S 3p": {"electrons_per_atom": 4.6, "centre_eV": -3.16, "lower_mark_eV": -6.6, "upper_mark_eV": -1.6}}, "shares_within_0.3_eV_of_the_valence_band_top_percent": {"Se 4p": 43, "Sn 5s": 19, "Sn 5p": 12, "Tl 6p": 9, "Tl 6s": 9, "S 3p": 2, "the rest": 5}, "shares_within_0.3_eV_of_the_conduction_band_bottom_percent": {"Tl 6p": 46, "Sn 5p": 23, "Sn 5s": 6, "Se 4p": 5, "S 3p": 4, "Tl 6s": 2, "the rest": 14}, "shares_of_the_highest_filled_state_percent": {"Se 4p": 46, "Sn 5s": 17, "Sn 5p": 11, "Tl 6s": 11, "Tl 6p": 8, "S 3p": 1, "the rest": 5}, "shares_of_the_lowest_empty_state_percent": {"Sn 5p": 52, "Tl 6p": 18, "Sn 5s": 6, "S 3p": 3, "Se 4p": 2, "the rest": 18}}, "structure": {"cell": {"a": 8.767, "b": 4.162, "c": 8.914, "beta": 111.43}, "sites": [["Tl", "2e", 0.1083, 0.25, 0.3282], ["Tl", "2e", 0.2389, 0.25, 0.8519], ["Sn", "2e", 0.4934, 0.25, 0.3582], ["Se", "2e", 0.5874, 0.25, 0.8554], ["S", "2e", 0.796, 0.25, 0.426]], "relaxed_in": "r²SCAN+rVV10", "starting_structure": "a calculated one from the Alexandria database"}, "ground_state": {"method": "r²SCAN+rVV10", "program": "our DFT code", "energy_above_hull_meV_per_atom": 14, "magnetic_order": "none"}, "notes_on_the_results": {"notes": ["Part of Tl 6p lies far down, among the s bands, which pull its lower mark down to −13.2 eV, and can pull its centre too, which comes out at −4.61 eV, so neither is given as a value.", "Part of Sn 5p lies far down, among the s bands, which pull its lower mark down to −12.2 eV, and can pull its centre too, which comes out at −4.57 eV, so neither is given as a value."]}, "run_times": {"this_property": ["Our DFT code, r²SCAN+rVV10 single point with density of states (10 atoms, 112 k-points, 637-point k-mesh for the density of states): 52 s on 16 vCPUs (Intel Xeon)."]}}